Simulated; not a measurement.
{"formula": "Ba3CaZn8", "space_group": "P3m1", "property": "relaxed structure and formation energy", "method": {"name": "r²SCAN", "program": "dft", "known_error": "On alloys and other crystals with few anions or none in our tests, it missed measured formation enthalpies by 0.05 eV per atom and volumes by 1.5% on average. Its competing phases and elements may have used any of our builds. Put on one zero, their energies agreed within 0.13 meV per atom in nine of ten, but about one magnetic run in fifty ended in another state."}, "notes": ["A learned potential took the relaxation's first steps, and DFT finished it. No distortion of lower symmetry was looked for, except any that an order of spins or orbitals brings, so the crystal may be unstable against one.", "The hull is built from a list of measured and predicted phases of these elements, in the same method. Most of those were relaxed by a learned potential and then loosely by DFT, which in a few left the potential's cell as it was.", "The states at the Fermi level are averaged over about 0.1 eV.", "A label such as Ba1 counts that element's sites, in the structure's order.", "The formation energy is relative to bcc Ba, fcc Ca and hcp Zn.", "Our list of phases has no other structure of this formula, so none was compared."], "structure": {"cell": {"a": 6.075, "c": 8.898}, "sites": [["Ba", "1a", 0, 0, 0], ["Ba", "1a", 0, 0, 0.4046], ["Ba", "1b", "1/3", "2/3", 0.5033], ["Ca", "1b", "1/3", "2/3", 0.9125], ["Zn", "1c", "2/3", "1/3", 0.4469], ["Zn", "1c", "2/3", "1/3", 0.9501], ["Zn", "3d", 0.5205, 0.4795, 0.1961], ["Zn", "3d", 0.8111, 0.1889, 0.7042]], "relaxed_in": "r²SCAN", "before_relaxation": {"source": "a calculated one from the Alexandria database", "space_group": "P3m1", "cell": {"a": 6.093, "c": 9.116}, "sites": [["Ba", "1a", 0, 0, 0], ["Ba", "1a", 0, 0, 0.4038], ["Ba", "1b", "1/3", "2/3", 0.5078], ["Ca", "1b", "1/3", "2/3", 0.9112], ["Zn", "1c", "2/3", "1/3", 0.4475], ["Zn", "1c", "2/3", "1/3", 0.9518], ["Zn", "3d", 0.5146, 0.4854, 0.1971], ["Zn", "3d", 0.8154, 0.1846, 0.7048]]}}, "values": {"formation_energy_eV_per_atom": -0.177, "energy_above_hull_meV_per_atom": 73, "cohesive_energy_eV_per_atom": 1.84, "band_gap_eV": 0.0, "states_at_fermi_level_per_eV_per_atom": 0.5, "unenhanced_sommerfeld_coefficient_mJ_per_K2_per_mol_of_atoms": 1.17, "density_g_per_cm3": 5.69, "volume_Å3_per_atom": 23.7, "magnetic_order": "none", "dimensions_of_bonding": 3, "is_polar": true, "nearest_neighbours_Å": {"Zn–Zn": 2.63, "Ca–Zn": 3.2, "Ba–Zn": 3.3}, "neighbours": {"Ba1": "12 Zn (3 at 3.30, 6 at 3.51 and 3 at 3.54 Å), 3 Ca at 3.59 Å and 1 Ba at 3.60 Å", "Ba2": "12 Zn (3 at 3.33, 3 at 3.53 and 6 at 3.57 Å) and 4 Ba (1 at 3.60 and 3 at 3.62 Å)", "Ba3": "12 Zn (3 at 3.37, 6 at 3.53 and 3 at 3.54 Å), 3 Ba at 3.62 Å and 1 Ca at 3.64 Å", "Ca": "12 Zn (3 at 3.20, 3 at 3.52 and 6 at 3.57 Å) and 4 Ba (3 at 3.59 and 1 at 3.64 Å)", "Zn1": "6 Zn (3 at 2.71 and 3 at 2.75 Å) and 6 Ba (3 at 3.53 and 3 at 3.54 Å) [icosahedron]", "Zn2": "6 Zn (3 at 2.66 and 3 at 2.68 Å), 3 Ca at 3.52 Å and 3 Ba at 3.54 Å [icosahedron]", "Zn3": "4 Zn (2 at 2.66, 1 at 2.68 and 1 at 2.71 Å), 1 Ca at 3.20 Å and 5 Ba (1 at 3.37, 2 at 3.51 and 2 at 3.57 Å) [2 more Zn at 3.41 Å]", "Zn4": "4 Zn (2 at 2.63, 1 at 2.66 and 1 at 2.75 Å), 4 Ba (1 at 3.30, 1 at 3.33 and 2 at 3.53 Å) and 2 Ca at 3.57 Å [2 more Zn at 3.44 Å]"}, "lowest_mixture_of_other_formulas": [{"formula": "Ba2Zn3", "space_group": "Immm", "share_of_atoms": 0.536, "formation_energy_eV_per_atom": -0.215, "structure_is_from": "Alexandria"}, {"formula": "CaZn2", "space_group": "Imma", "share_of_atoms": 0.25, "formation_energy_eV_per_atom": -0.318, "structure_is_from": "the Materials Project"}, {"formula": "BaZn5", "space_group": "Cmcm", "share_of_atoms": 0.214, "formation_energy_eV_per_atom": -0.26, "structure_is_from": "the Materials Project"}], "energy_above_that_mixture_meV_per_atom": 73}, "notes_on_the_results": {"notes": ["No lower state came from starting with parallel spins."]}, "run_times": {"relaxation_and_ground_state": ["The learned potential PET-MAD, first guess at the structure, which DFT may not use (12 atoms): 17 s on 4 vCPUs (AMD EPYC).", "r²SCAN single point, 5 runs (12 atoms): from 20 s (144 k-points, light settings) to 53 s (144 k-points, spin-polarised, light settings) on 4 vCPUs (Intel Xeon), summing to 3.3 min.", "r²SCAN relaxation (12 atoms, 144 k-points, 5 steps): 18 s on 16 vCPUs (Intel Xeon).", "r²SCAN single point with band energies (12 atoms, 240 k-points, bands at 117 k-points): 40 s on 16 vCPUs (Intel Xeon).", "Together these used 30 vCPU-minutes."]}}